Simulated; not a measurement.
{"formula": "La2YRhO6", "space_group": "P2_1/c", "property": "point defect", "of": {"defect": "La vacancy"}, "method": {"name": "r²SCAN supercell at one k-point, searched from several starting structures in PBEsol, corrected for its size, and set against HSE06's band edges", "program": "VASP 6.6.1, with our DFT code for the band edges and the permittivity, and pydefect 0.10.1 for the correction"}, "notes": ["Charges from +1 to −3 were calculated, in a supercell of 80 atoms whose images lie 11.4 Å apart. There, at one mean-value k-point, away from Γ, VASP relaxed 44 defect structures with PBEsol, and then, with r²SCAN, the best at each charge that the defect held. A relaxation stops, often at its first step in the second functional, once it is predicted to gain under 4 meV more in the first or 8 meV in the second, and that gain is counted. One that runs out of steps may have up to 50 meV left. The size correction (after Kumagai and Oba) uses a static permittivity of 21 to 23 by axis.", "The remaining notes are on the crystal's structure and ground state.", "In our tests on compounds of Rh, Ir, Pd, Pt or Au with oxygen or a halogen, the gap in r²SCAN was typically 30 to 50% narrower than HSE06's, which may itself be too wide."], "caution": "Some of these results are doubtful; see the notes after them.", "values": {"host_band_gap_eV": 3.63, "stable_charges": [-1, -2, -3], "further_charges_may_be_stable": true, "transition_levels": [{"charges": "-1/-2", "above_valence_band_eV": null, "below_conduction_band_eV": null}, {"charges": "-2/-3", "above_valence_band_eV": 1.26, "below_conduction_band_eV": 2.37}], "formation_energy_with_fermi_level_at_valence_band_top_eV": {"-1": null, "-2": 3.85, "-3": 5.11}, "formation_energy_with_fermi_level_in_mid_gap_eV": -0.34, "growth_for_these_energies": {"favours_the_defect": "most", "chemical_potentials_from_elements_at_0_K_eV": {"La": -7.56}, "in_equilibrium_with": ["the phases into which the crystal would decompose, in its place", "O₂ gas at 1000 K and 1 bar", "solid La₂O₃ from the Materials Project"]}, "opposite_growth": {"chemical_potentials_from_elements_at_0_K_eV": {"La": -6.47}, "in_equilibrium_with": ["the phases into which the crystal would decompose, in its place", "elemental Rh", "solid La₂O₃ from the Materials Project", "solid LaRhO₃ from the Materials Project"], "adds_to_formation_energy_eV": 1.09}, "unpaired_electrons": {"-2": 1, "-3": 0}}, "structure": {"cell": {"a": 5.712, "b": 5.904, "c": 9.88, "beta": 124.25}, "sites": [["La", "4e", 0.2673, 0.0536, 0.7509], ["Y", "2a", 0, 0, 0], ["Rh", "2d", 0.5, 0, 0.5], ["O", "4e", 0.1536, 0.0382, 0.2612], ["O", "4e", 0.2649, 0.6949, 0.0554], ["O", "4e", 0.3678, 0.2098, 0.0563]], "relaxed_in": "r²SCAN", "starting_structure": "a calculated one from the Alexandria database"}, "ground_state": {"method": "r²SCAN", "program": "our DFT code", "energy_above_hull_meV_per_atom": 32, "magnetic_order": "none"}, "notes_on_the_results": {"notes": ["Aligned by the mean electrostatic potential, HSE06's valence-band top lies 0.99 eV below r²SCAN's, and its conduction-band bottom 0.57 eV above r²SCAN's, whose gap is 2.07 eV with the supercell's settings. Unless it is said below, a deep level stays put while those edges move, so its depth changes by that edge's shift.", "The level (−1/−2) isn't given: a further hole may well be held like the one before it, but this method can't show how deeply. It isn't known whether the defect can turn positive.", "At a charge of −3, its 7 nearest O (at first 2.40 to 2.89 Å away) move about 0.25 Å outwards. At a charge of −2, with one unpaired electron and 53% of the atoms' spin on three Rh, its 7 nearest O (at first 2.40 to 2.89 Å away) move about 0.25 Å outwards.", "These energies put the crystal 32 meV per atom above its competing phases of other formulas, so it is taken as level with them, which narrows the chemical potentials' range or fixes them.", "The following capture's numbers are only for information, and aren't settled, since its level may in truth be shallow. At a charge of −2 the defect can capture an electron from the conduction-band bottom, which frees 2.37 eV. The atoms then move, by 1.0 amu^½ Å in mass-weighted distance, and give 0.36 eV to phonons, so the emission peaks at 2.01 eV. Of that relaxation, 0.28 eV is the correction for the cell's size, mostly for the ions' polarisation beyond it. The motion and its forces are only those within the cell. They relax too little within the cell for the phonons' energy to be told from noise, but by a classical estimate the band is 0.32 eV wide at half its height at 300 K. As it came, that energy is 68 meV, for a Huang–Rhys factor of 5.3, which is only for information. The two states' parabolas cross 2.8 eV up, which is the classical barrier to capture without light. Any error in HSE06's gap passes into these energies.", "At a charge of +1 at least one starting structure didn't settle, or rearranged the whole cell, and is left out. At a charge of −1 or above, the vacancy's holes can bond the anions around it in many ways. So further starting structures brought those anions together, or moved one towards the empty site. The most promising new structures, if any, were also relaxed in r²SCAN, and count where it finds them clearly lower. A still lower one isn't ruled out. This method has missed carriers that trap themselves on low-spin Co in its oxides, so it may miss one on Rh here, and a level near a band edge may in truth be deeper.", "These further numbers aren't settled. By r²SCAN's own states, at +1, −1, −2 and −3, (−1/−2) lies 1.02 eV inside the valence band. A carrier in a wide orbital is counted from its band edge there, and moves with it from r²SCAN to HSE06. The energy of so spread a hole depends on the cell. At its one k-point, the perfect crystal's highest filled level lies 0.13 eV below the valence-band top.", "With the Fermi level at the valence-band top, Y on La's site and a distant vacancy of Y together cost 0.8 eV less, so there this vacancy may turn into such a pair. Whether a charge more positive than −1 is stable isn't known, since that turns on an energy that this method can't give.", "These numbers aren't settled, and are only for information. With the Fermi level at the valence-band top, the formation energy came out at 6.32 eV at a charge of +1, 3.52 eV or less at 0 and 3.62 eV or less at −1. A bound isn't a run's energy, but that of the next charge with a weakly bound carrier added.", "O₂ is taken as no richer than at 1000 K and 1 bar, and all else is at 0 K. With the Fermi level less than 1.93 eV below the conduction-band bottom its energy is below zero, so it would form until it had pushed the Fermi level back.", "The size correction reaches 1.8 eV, so the energy at a charge of −3 is less sure. The depth of the level (−2/−3) is nearly all the valence-band top's move to HSE06's and the size correction, so it may in truth be shallow. In such a compound of Rh, HSE06's gap may be too wide as well as too narrow, and the levels' depths err with it. The edges' error also passes into the formation energies of charged states, and of those with a shallow or localised carrier."], "on_the_method": {"known_error": "This sort of defect wasn't checked systematically, but donors' levels deeper than 0.1 eV were 0.4 eV from measured ones on average, and anion vacancies' 0.6 eV; formation energies were 0.5 eV off for Schottky and Frenkel pairs, nearly all in halides, and a like calculation of neutral oxygen vacancies was 0.8 eV off."}}, "run_times": {"this_property": ["Our DFT code, r²SCAN single point (20 atoms, 36 k-points): 19 s on 4 vCPUs (Intel Xeon).", "Our DFT code, HSE06 single point with band energies (20 atoms, 36 k-points, bands at 6 k-points): 3.5 min on 16 vCPUs (Intel Xeon).", "Our DFT code, r²SCAN single point with band energies (20 atoms, 80 k-points, bands at 4 k-points): 24 s on 4 vCPUs (Intel Xeon).", "Our DFT code, r²SCAN DFPT Γ-point phonons, permittivity and Born charges with their ground state (20 atoms, 60 k-points, further k-points of its own for the field's response): 96 s on 16 vCPUs (Intel Xeon).", "pydefect, finite-size charge corrections, 53 runs: 1 to 4 s each on 4 vCPUs, summing to 2.0 min.", "Its runs, timed or not, include those on the perfect crystal, and any on an element, but not those behind its hull of competing phases."]}}